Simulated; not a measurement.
{"formula": "Rb2K3LiI6", "space_group": "C2/m", "property": "relaxed structure and formation energy", "method": {"name": "r²SCAN+rVV10", "program": "our DFT code"}, "notes": ["The values with spin–orbit coupling rest on a further run, with no atom moved. All the others leave it out. In our tests on six compounds, our DFT code and VASP differed by 0.01 eV per atom on average in the coupling's effect on the formation energy.", "The hull is built from a list of measured and predicted phases of these elements, in the same method. Most of those were relaxed by a learned potential and then loosely by DFT, which in a few left the potential's cell as it was.", "A label such as K1 counts that element's sites, in the structure's order.", "The formation energy is relative to bcc Rb, bcc K, bcc Li and solid I₂.", "Our list of phases has no other structure of this formula, so none was compared.", "The gap of a halide in r²SCAN+rVV10 is typically 25 to 35% too narrow, by our tests.", "With spin–orbit coupling a gap in r²SCAN+rVV10 is usually too narrow, so it needn't be nearer the real one than the gap without."], "structure": {"cell": {"a": 8.588, "b": 14.834, "c": 8.453, "beta": 109.81}, "sites": [["Rb", "4g", 0, 0.1648, 0], ["K", "2c", 0, 0, 0.5], ["K", "4h", 0, 0.3257, 0.5], ["Li", "2b", 0, 0.5, 0], ["I", "4i", 0.284, 0, 0.2408], ["I", "8j", 0.2337, 0.347, 0.2437]], "relaxed_in": "r²SCAN+rVV10", "before_relaxation": {"source": "a calculated one from the Alexandria database", "space_group": "C2/m", "cell": {"a": 8.772, "b": 15.23, "c": 8.643, "beta": 109.59}, "sites": [["Rb", "4g", 0, 0.1672, 0], ["K", "2c", 0, 0, 0.5], ["K", "4h", 0, 0.33, 0.5], ["Li", "2b", 0, 0.5, 0], ["I", "4i", 0.2967, 0, 0.2192], ["I", "8j", 0.2422, 0.344, 0.2521]]}}, "values": {"formation_energy_eV_per_atom": -1.61, "energy_above_hull_meV_per_atom": 42, "cohesive_energy_eV_per_atom": 2.84, "band_gap_eV": 4.37, "gap_is_direct": true, "least_direct_gap_eV": 4.37, "density_g_per_cm3": 3.46, "volume_Å3_per_atom": 42.22, "magnetic_order": "none", "formation_energy_with_spin_orbit_eV_per_atom": -1.595, "band_gap_with_spin_orbit_eV": 4.07, "least_direct_gap_with_spin_orbit_eV": 4.07, "dimensions_of_bonding": 3, "is_polar": false, "nearest_neighbours_Å": {"Li–I": 3.18, "K–I": 3.42, "Rb–I": 3.56}, "neighbours": {"Rb": "6 I (4 at 3.56 and 2 at 3.57 Å) [RbI₆ octahedron, angles 81 to 95°]", "K1": "6 I (4 at 3.42 and 2 at 3.79 Å) [KI₆ octahedron, uneven bonds, angles 83 to 97°]", "K2": "6 I (2 at 3.43, 2 at 3.49 and 2 at 3.62 Å) [KI₆ octahedron, angles 81 to 94°]", "Li": "6 I (2 at 3.18 and 4 at 3.26 Å) [LiI₆ octahedron]", "I1": "1 Li at 3.18 Å, 3 K (2 at 3.49 and 1 at 3.79 Å) and 2 Rb at 3.56 Å", "I2": "1 Li at 3.26 Å, 3 K (1 at 3.42, 1 at 3.43 and 1 at 3.62 Å) and 2 Rb at 3.56 and 3.57 Å"}, "lowest_mixture_of_other_formulas": [{"formula": "KI", "space_group": "Fm-3m", "share_of_atoms": 0.5, "formation_energy_eV_per_atom": -1.693, "structure_is_from": "the Materials Project"}, {"formula": "Rb2LiI3", "space_group": "Pnma", "share_of_atoms": 0.5, "formation_energy_eV_per_atom": -1.609, "structure_is_from": "Alexandria"}], "energy_above_that_mixture_meV_per_atom": 42}, "notes_on_the_results": {"notes": ["DFT reaches this structure both by itself and after a learned potential has taken the relaxation's first steps. No distortion of lower symmetry was looked for, except any that an order of spins or orbitals brings, so the crystal may be unstable against one.", "No moments survive from a start with parallel spins.", "The band gap is direct, at Γ."], "on_the_method": {"known_error": "On compounds with a large volume per atom in our tests, it missed measured formation enthalpies by 0.06 eV per atom and volumes by 1.7% on average. Its competing phases and elements may have used any of our builds. Put on one zero, their energies agreed within 0.13 meV per atom in nine of ten, but about one magnetic run in fifty ended in another state."}}, "run_times": {"relaxation_and_ground_state": ["The learned potential PET-MAD, first guess at the structure, which DFT may not use (12 atoms): 21 s on 4 vCPUs (Intel Xeon).", "Our DFT code, r²SCAN+rVV10 single point, 2 runs (12 atoms, 3×3×3 k-mesh, spin-polarised): 8 to 12 s each on 16 vCPUs (Intel Xeon).", "Our DFT code, r²SCAN+rVV10 single point (12 atoms, 18 k-points): 10 s on 4 vCPUs (Intel Xeon).", "Our DFT code, r²SCAN+rVV10 relaxation, 3 runs (12 atoms): from 9 s (18 k-points, 5 steps) to 14 s (3×3×3 k-mesh, 5 steps) on 16 vCPUs (Intel Xeon), summing to 35 s.", "Our DFT code, r²SCAN+rVV10 single point with band energies (12 atoms, 3×3×3 k-mesh, bands at 75 k-points): 16 s on 16 vCPUs (Intel Xeon).", "Our DFT code, r²SCAN+rVV10 single point with band energies (12 atoms, 3×3×3 k-mesh, bands at 5 k-points): 14 s on 4 vCPUs (Intel Xeon).", "Our DFT code, r²SCAN+rVV10+SOC single point with band energies, 2 runs (12 atoms, 18 k-points): 13 s (with a search for the band edges over many further k-points) and 16 s (bands at 9 k-points) on 16 vCPUs (Intel Xeon).", "Together these used 30 vCPU-minutes."]}}